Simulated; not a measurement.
{"material": "amorphous SiO₂/largely crystalline HfO₂ with an oxide layer of 75% In and 25% Lu", "family": "dipole layers between amorphous silica and largely crystalline hafnia", "design": {"dopant": "In", "codopant": "Lu", "share": 25}, "added_cations_1e14_per_cm2": {"In": 5.44, "Lu": 1.81}, "method": "Learned potentials made this structure. NEP89 quenched the two films, and PET-MAD relaxed them, and then, with every mass set to 25 u, melted the middle of the stack at 5000 K, held it at 3200 K for 4.5 ps, cooled it to 1400 K in 9 ps and then to 100 K, and relaxed it. r²SCAN at 500 eV (PAW, Γ point, dipole correction) then relaxed it for up to 12 steps, towards 0.12 eV/Å. Atoms tagged 0 stayed where the potentials put them, and those tagged 2 moved as one body. The undoped stacks' and crystalline oxides' values were calculated beforehand in the DFT code, with the same PAW files. A threshold shift is the vacuum step of a blank, which is the same stack with a layer of HfO₂, less this stack's.", "check_against_measurements": "This method missed its check: for six elements, differences between mean shifts were 0.32 V off, where 0.25 was allowed and predicting no change gives 0.44. That supports a large change's direction, and not its size. The other quantities are unchecked. No measured shift was compared for In. No measured shift was compared for Lu.", "limits": "There is no silicon channel, gate metal or fixed charge, and the layer was put at the interface by hand. The potentials have no explicit long-range electrostatics. PET-MAD's energies favour large dipoles more than r²SCAN's do, so it probably exaggerates differences between layers. The slab's free faces can set its gap. The melt's height is fixed by an assumed volume for each oxide, which the added thickness mostly repeats.", "note": "This is one small glass. Its step scatters from glass to glass by 0.6 to 1.2 V, depending on the layer, so only the mean of many is a prediction. A state's shares are as the DFT code divides it among the atoms, and another division would give other shares.", "zero_of_the_shifts": "The blank only adds HfO₂ to HfO₂, which should shift nothing, yet its vacuum step lies 0.26 ± 0.05 V from that of the stack with no layer, for an unknown cause. So the zero of these shifts is unsure by about that much, and those from the blank were mostly more negative than the measured ones. This layer's mean shift is negative from the blank and positive from the stack with no layer, so the calculation doesn't show which way it moves a threshold.", "threshold_shift_of_all_cells_V": {"mean": -0.205, "standard_error": 0.072, "cells": 127, "mean_from_the_stack_with_no_layer": 0.057}, "r2SCAN": {"vacuum_step_hafnia_less_silica_eV": -0.779, "slab_gap_eV": 2.712, "highest_filled_state_shares": {"O": 0.94, "Si": 0.01, "Hf": 0.03, "In": 0.01, "Lu": 0.02}, "lowest_empty_state_shares": {"O": 0.54, "Si": 0.05, "Hf": 0.02, "In": 0.38, "Lu": 0.0}, "threshold_shift_V": -0.587, "largest_force_left_eV_per_angstrom": 0.107, "dopants": {"In": {"effective_coordination_number": 4.63, "oxygen_bond_angstrom": 2.136, "share_of_its_oxygens_on_Si": 0.33, "share_of_its_oxygens_on_Hf": 0.71}, "Lu": {"effective_coordination_number": 5.72, "oxygen_bond_angstrom": 2.244, "share_of_its_oxygens_on_Si": 0.27, "share_of_its_oxygens_on_Hf": 0.73}}, "Si_O_Si_bridges": 43, "oxygens_on_one_Si": 10, "O_O_bonds": 0}, "structure_from_the_learned_potentials": {"cell_angstrom": [10.5, 10.5, 29.0], "elements": "O O O O O Si Si O Si Si Si Si O O O O O O Si O O O Si O Si Si O Si Si O O O O O O Si O O O O Si O O O O Si Si Si O O O Si Si Si O O O O O O O Si O O O Si O O Si Si O O Hf O O O Hf Hf O O O O Hf O O Hf O O Hf O Hf O O O Hf O O O O O Hf Hf O O O O O O O Hf O O O O O O O Hf Hf Hf Hf O O O O O Hf O O Hf Hf O O Hf Hf O O Hf Hf O Hf Hf O O O O In O In Lu Lu O In In O O O O O In O O In O", "tags": "00011101110100101100001110110011101000110001010010101100001001111000111112211211212111211122221112222112222221121112112221112222221211211211122111111111111111111111", "positions_angstrom": [[0.65, 7.372, 8.659], [7.923, 1.244, 8.888], [8.606, 9.774, 5.874], [2.21, 4.464, 13.159], [2.184, 0.325, 11.364], [7.331, 7.338, 9.95], [7.054, 9.508, 6.317], [7.161, 6.186, 11.055], [8.193, 2.835, 9.268], [5.841, 5.891, 11.95], [3.577, 5.791, 7.25], [3.222, 0.345, 12.589], [9.646, 9.429, 8.182], [1.666, 3.479, 5.322], [8.824, 7.945, 10.144], [0.365, 2.667, 7.421], [10.047, 0.801, 10.829], [1.978, 6.158, 11.158], [6.63, 6.561, 7.052], [2.725, 1.775, 6.944], [2.504, 6.864, 6.65], [7.392, 6.573, 8.497], [2.396, 3.159, 12.168], [0.848, 2.643, 12.0], [6.995, 3.097, 12.059], [6.426, 0.661, 8.625], [5.717, 0.44, 10.048], [9.982, 3.439, 11.589], [10.016, 9.482, 6.614], [9.395, 3.806, 5.55], [9.559, 3.33, 10.025], [10.3, 4.97, 12.061], [4.539, 9.99, 12.105], [0.58, 0.2, 6.431], [7.142, 9.792, 12.194], [1.262, 1.297, 7.434], [8.175, 3.65, 7.863], [7.003, 2.709, 5.623], [7.02, 3.126, 10.415], [4.569, 5.758, 10.914], [0.353, 3.848, 6.274], [1.536, 0.612, 8.862], [5.041, 6.431, 7.341], [3.427, 2.031, 12.731], [3.737, 4.37, 6.504], [5.339, 5.105, 16.267], [5.783, 1.675, 5.933], [3.136, 2.977, 5.939], [8.655, 2.845, 12.431], [4.432, 2.27, 5.206], [7.112, 1.313, 15.665], [7.929, 3.869, 6.276], [3.115, 5.319, 10.315], [0.964, 0.16, 10.351], [6.676, 9.743, 7.89], [6.801, 7.912, 6.148], [5.627, 1.62, 7.567], [6.175, 0.134, 5.491], [6.124, 8.403, 10.285], [0.434, 5.36, 6.891], [0.163, 8.031, 6.197], [10.145, 8.414, 9.349], [0.629, 9.078, 10.427], [6.262, 4.442, 12.61], [1.791, 6.701, 18.091], [0.928, 6.899, 7.104], [2.892, 5.455, 8.681], [7.207, 5.324, 6.166], [5.872, 9.774, 11.188], [1.228, 5.655, 12.52], [2.896, 3.743, 10.728], [9.398, 9.841, 14.127], [7.022, 2.62, 17.447], [1.528, 0.174, 21.782], [10.272, 8.28, 23.792], [9.67, 8.947, 16.579], [8.764, 0.188, 16.006], [3.275, 1.591, 22.265], [1.151, 9.153, 18.701], [10.238, 0.991, 20.093], [6.777, 0.221, 23.736], [3.63, 1.935, 15.82], [10.273, 6.84, 22.268], [4.04, 5.611, 15.53], [1.735, 1.531, 18.016], [8.6, 5.21, 19.667], [5.024, 7.954, 21.978], [3.293, 1.497, 20.163], [1.657, 0.34, 19.683], [3.373, 9.471, 20.107], [5.025, 9.427, 23.366], [8.536, 5.426, 21.782], [3.274, 0.222, 23.738], [8.521, 7.952, 21.98], [10.32, 7.712, 18.11], [1.748, 4.222, 17.276], [7.39, 3.841, 19.013], [6.771, 8.28, 23.794], [5.024, 2.706, 21.974], [6.776, 5.47, 23.737], [5.025, 4.177, 23.365], [1.558, 5.209, 19.512], [8.818, 3.605, 16.628], [10.277, 5.471, 23.742], [3.275, 5.472, 23.74], [3.275, 8.282, 23.792], [8.536, 0.174, 21.782], [1.527, 5.424, 21.782], [10.277, 0.22, 23.74], [10.416, 8.076, 14.859], [3.286, 4.195, 19.584], [8.525, 2.703, 21.98], [3.248, 6.686, 20.158], [8.762, 8.776, 19.006], [6.786, 6.445, 20.049], [1.524, 7.952, 21.981], [6.535, 6.243, 16.233], [3.149, 8.296, 18.575], [3.273, 6.842, 22.267], [6.772, 6.841, 22.268], [1.525, 9.427, 23.367], [8.506, 6.45, 18.021], [4.949, 7.259, 18.3], [5.012, 4.625, 17.797], [5.029, 0.178, 21.781], [10.277, 3.03, 23.789], [8.525, 9.426, 23.367], [6.773, 3.031, 23.791], [1.528, 2.703, 21.978], [1.527, 4.176, 23.367], [8.361, 0.119, 19.685], [3.277, 3.03, 23.791], [3.681, 9.95, 17.615], [4.876, 5.598, 19.613], [6.774, 1.593, 22.266], [10.354, 6.604, 20.012], [6.77, 1.276, 20.222], [8.528, 4.176, 23.366], [6.916, 7.92, 18.082], [6.401, 9.51, 19.155], [4.948, 0.37, 19.567], [10.276, 1.59, 22.265], [5.026, 5.427, 21.78], [5.273, 1.84, 18.14], [2.726, 10.362, 14.008], [7.009, 8.897, 16.283], [8.869, 0.285, 12.363], [1.026, 6.705, 13.717], [0.119, 2.808, 17.424], [2.044, 6.046, 15.965], [2.27, 0.178, 16.065], [10.498, 1.159, 16.026], [5.331, 2.038, 14.68], [6.721, 7.741, 14.589], [6.108, 3.736, 15.768], [10.337, 4.095, 19.253], [8.397, 1.115, 17.908], [8.645, 6.96, 14.481], [6.307, 1.896, 12.86], [3.433, 2.897, 17.793], [10.429, 6.47, 16.292], [1.685, 8.349, 15.824], [8.584, 5.506, 16.0], [5.601, 6.996, 13.098]]}, "structure_after_r2SCAN": {"cell_angstrom": [10.5, 10.5, 29.0], "elements": "O O O O O Si Si O Si Si Si Si O O O O O O Si O O O Si O Si Si O Si Si O O O O O O Si O O O O Si O O O O Si Si Si O O O Si Si Si O O O O O O O Si O O O Si O O Si Si O O Hf O O O Hf Hf O O O O Hf O O Hf O O Hf O Hf O O O Hf O O O O O Hf Hf O O O O O O O Hf O O O O O O O Hf Hf Hf Hf O O O O O Hf O O Hf Hf O O Hf Hf O O Hf Hf O Hf Hf O O O O In O In Lu Lu O In In O O O O O In O O In O", "tags": "00011101110100101100001110110011101000110001010010101100001001111000111112211211212111211122221112222112222221121112112221112222221211211211122111111111111111111111", "positions_angstrom": [[0.65, 7.372, 8.659], [7.923, 1.244, 8.888], [8.606, 9.774, 5.874], [2.368, 4.43, 13.05], [2.244, 0.373, 11.185], [7.386, 7.289, 9.955], [7.054, 9.508, 6.317], [7.323, 6.108, 11.042], [8.293, 2.82, 9.222], [5.951, 5.839, 11.876], [3.577, 5.791, 7.25], [3.192, 0.296, 12.456], [9.646, 9.429, 8.182], [1.666, 3.479, 5.322], [8.838, 7.963, 10.142], [0.365, 2.667, 7.421], [9.996, 0.82, 10.837], [2.247, 6.192, 11.073], [6.63, 6.561, 7.052], [2.725, 1.775, 6.944], [2.504, 6.864, 6.65], [7.392, 6.573, 8.497], [2.54, 3.113, 12.07], [0.981, 2.657, 11.864], [7.198, 3.173, 11.936], [6.426, 0.661, 8.625], [5.803, 0.36, 10.086], [10.156, 3.513, 11.458], [10.016, 9.482, 6.614], [9.395, 3.806, 5.55], [9.69, 3.317, 9.914], [10.538, 5.042, 11.87], [4.516, 9.903, 12.076], [0.58, 0.2, 6.431], [7.088, 9.569, 12.28], [1.262, 1.297, 7.434], [8.175, 3.65, 7.863], [7.003, 2.709, 5.623], [7.14, 3.214, 10.32], [4.778, 5.684, 10.743], [0.353, 3.848, 6.274], [1.536, 0.612, 8.862], [5.041, 6.431, 7.341], [3.544, 1.949, 12.616], [3.737, 4.37, 6.504], [5.692, 5.18, 15.813], [5.783, 1.675, 5.933], [3.136, 2.977, 5.939], [8.821, 3.103, 12.346], [4.432, 2.27, 5.206], [7.413, 1.364, 15.274], [7.929, 3.869, 6.276], [3.294, 5.272, 10.246], [0.91, 0.193, 10.339], [6.676, 9.743, 7.89], [6.801, 7.912, 6.148], [5.627, 1.62, 7.567], [6.175, 0.134, 5.491], [6.128, 8.301, 10.265], [0.434, 5.36, 6.891], [0.163, 8.031, 6.197], [10.158, 8.424, 9.353], [0.628, 9.101, 10.427], [6.276, 4.355, 12.534], [2.1, 6.76, 17.711], [0.928, 6.899, 7.104], [2.892, 5.455, 8.681], [7.207, 5.324, 6.166], [5.853, 9.638, 11.188], [1.465, 5.663, 12.377], [3.076, 3.701, 10.65], [9.564, 9.959, 13.814], [7.331, 2.789, 17.085], [1.848, 0.271, 21.329], [10.592, 8.376, 23.339], [10.061, 9.074, 16.183], [9.036, 0.258, 15.693], [3.595, 1.688, 21.813], [1.493, 9.286, 18.227], [10.552, 1.092, 19.654], [7.096, 0.318, 23.284], [3.835, 1.907, 15.427], [10.593, 6.936, 21.816], [4.325, 5.59, 15.153], [2.029, 1.64, 17.623], [8.931, 5.339, 19.232], [5.343, 8.051, 21.526], [3.616, 1.593, 19.708], [1.965, 0.434, 19.267], [3.678, 9.54, 19.694], [5.344, 9.524, 22.914], [8.855, 5.522, 21.33], [3.594, 0.319, 23.285], [8.841, 8.049, 21.528], [10.673, 7.809, 17.677], [2.045, 4.289, 16.838], [7.714, 3.947, 18.665], [7.09, 8.377, 23.342], [5.344, 2.802, 21.522], [7.096, 5.567, 23.285], [5.344, 4.274, 22.913], [1.882, 5.295, 19.116], [9.09, 3.748, 16.214], [10.597, 5.568, 23.289], [3.594, 5.569, 23.287], [3.595, 8.378, 23.34], [8.855, 0.271, 21.33], [1.846, 5.521, 21.33], [10.596, 0.316, 23.287], [10.781, 8.266, 14.482], [3.625, 4.311, 19.1], [8.844, 2.8, 21.527], [3.58, 6.78, 19.718], [9.095, 8.897, 18.546], [7.117, 6.574, 19.602], [1.844, 8.049, 21.529], [6.861, 6.335, 15.712], [3.463, 8.372, 18.157], [3.593, 6.939, 21.814], [7.092, 6.938, 21.816], [1.844, 9.524, 22.915], [8.82, 6.557, 17.578], [5.272, 7.354, 17.851], [5.471, 4.71, 17.375], [5.349, 0.275, 21.329], [10.596, 3.127, 23.337], [8.845, 9.523, 22.915], [7.092, 3.128, 23.338], [1.847, 2.799, 21.525], [1.847, 4.273, 22.914], [8.65, 0.222, 19.264], [3.596, 3.127, 23.339], [4.065, 10.07, 17.271], [5.223, 5.708, 19.16], [7.093, 1.69, 21.814], [10.674, 6.713, 19.586], [7.063, 1.387, 19.762], [8.848, 4.273, 22.914], [7.252, 8.026, 17.672], [6.74, 9.604, 18.757], [5.245, 0.446, 19.091], [10.596, 1.686, 21.813], [5.345, 5.524, 21.328], [5.573, 1.945, 17.666], [2.464, 10.271, 13.751], [7.402, 9.022, 15.901], [8.618, 0.475, 12.306], [1.372, 6.766, 13.514], [0.391, 2.917, 17.016], [2.349, 6.104, 15.577], [2.442, 0.206, 15.842], [10.778, 1.249, 15.68], [5.601, 1.984, 14.453], [7.115, 7.996, 14.086], [6.402, 3.766, 15.33], [10.654, 4.209, 18.822], [8.693, 1.276, 17.525], [9.025, 7.166, 14.04], [6.716, 1.774, 12.594], [3.729, 2.987, 17.359], [10.728, 6.598, 15.892], [2.036, 8.397, 15.623], [8.901, 5.662, 15.543], [5.738, 6.984, 12.96]]}, "run_times": ["melt and quench of 2 cells with the learned potential PET-MAD, 64 runs (164 atoms): 2,206 to 5,253 s each on 4 vCPUs (AMD EPYC, Intel Xeon).", "r²SCAN relaxation, 128 runs (164 atoms): 121 to 874 s each on 16 vCPUs (AMD EPYC, Intel Xeon).", "HSE06 single point, 4 runs (164 atoms): 380 to 559 s each on 16 vCPUs (AMD EPYC)."]}